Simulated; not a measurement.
{"formula": "Zr10CoBi6", "space_group": "P-31m", "property": "magnetic ground state among collinear orders", "method": {"name": "r²SCAN", "program": "dft", "known_error": "On metals of V to Ni other than oxides and halides in our tests, it told rightly whether a magnet has a net moment or is an antiferromagnet in 82 of 96, made strong magnets' net moments 14% too large on average, and gave moments to 13 of 22 that have no magnetic order. Its competing phases and elements may have used any of our builds. Put on one zero, their energies agreed within 0.13 meV per atom in nine of ten, but about one magnetic run in fifty ended in another state."}, "notes": ["The moments are spins alone, and a site's is that within a sphere whose radius is about 0.4 of its atom's shortest bond.", "A label such as Zr3 counts that element's sites, in the structure's order.", "The values with spin–orbit coupling rest on a further run, with no atom moved and the spins started along c. All the others leave it out.", "r²SCAN puts the magnetic metals Cr, Fe and Co too low in energy beside many of their compounds, so one that has been made can seem unstable, most of all where that element is among its competing phases.", "Plain r²SCAN's moments in the antiferromagnetic metals that we tested were about right where the measured ones are large, but 1 to 2 μB too high where those are about 2 μB or less. Plain r²SCAN also gives moments, small or large, to many metals that have no magnetic order."], "caution": "Some of these results are doubtful; see the notes after them.", "structure": {"cell": {"a": 8.713, "c": 5.93}, "sites": [["Zr", "2c", "1/3", "2/3", 0], ["Zr", "2d", "1/3", "2/3", 0.5], ["Zr", "6k", 0.241, 0, 0.2384], ["Co", "1a", 0, 0, 0], ["Bi", "6k", 0.3928, 0, 0.749]], "relaxed_in": "r²SCAN", "starting_structure": "a guess, made by putting other elements into another crystal's structure, and relaxing or resizing it with learned potentials"}, "values": {"magnetic_order": "antiferromagnetic", "kind_of_order_is_decided_in_this_method": false, "net_moment_μB_per_formula_unit": 0.0, "site_moments_μB": {"Zr3": [0.09, -0.09], "Co": [0.52, -0.52]}, "with_spin_orbit": {"sizes_of_spin_moments_μB": {"Co": 0.5}}, "without_it_on_the_same_k_points": {"sizes_of_spin_moments_μB": {"Co": 0.53}}, "list_of_orders": [{"order": "the ground state's order (spins opposed in 2/3 of the Co–Co pairs at 8.71 Å)", "energy_meV_per_magnetic_atom": -3.3}, {"order": "parallel spins on Co (0.4 μB on Co)", "energy_meV_per_magnetic_atom": 0}, {"order": "no moments", "energy_meV_per_magnetic_atom": 2.9}]}, "ground_state": {"method": "r²SCAN", "program": "dft", "energy_above_hull_meV_per_atom": 18}, "notes_on_the_results": {"notes": ["By their coarse meshes of k-points, the list's energies can be several meV off.", "The magnetic order is undecided, since the lowest states are too close to rank with confidence. One of them has a net moment of 0.8 μB per formula unit, and the values are for another. Spins are parallel out to 5.93 Å, and opposed in 2/3 of the Co–Co pairs at 8.71 Å and in 2/3 at 10.54 Å. The spins form alternating (100) layers, 7.5 Å apart. DFT often gives a metal weak moments that the real one lacks, so this one's may not be real.", "This is the lowest state found from five collinear starts. The list's distances and energies, per Co, are from rougher runs with fewer k-points, on the structure relaxed from parallel spins. With the full k-points, and relaxed only where that promised a gain, this state lies 2.2 meV per Co below the state whose large Co spins are parallel. Relaxing this order promised next to no gain, so its structure is the one to which the parallel start relaxed."]}}